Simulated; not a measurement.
{"series": "Selective deposition: a molecule's loss from a layer of EtOH [ethanol] on Cu₂O(100) with 5.6 bridging OH per nm² (a model of copper's native oxide), by each co-reactant", "what_changes": "the co-reactant", "about": "These values are gathered from the members' own records, and the series may have further members that aren't given here. A pair of members is compared in the methods that have both. The methods disagree on it if two put it in opposite orders, each by more than any stated margin, and it's otherwise too close to tell if one is within that margin. Signs are counted likewise. A percentage is null where the mean size is within the margin. Agreement between methods doesn't show that they're right.", "quantities": [{"quantity": "the energy of the fastest reaction's top, from the reactants, in eV", "methods_and_checks": ["Each member is the first loss from one small, full layer, of a molecule from its better-held half (or of the nearest pairs, for a disulfide). A molecule's going back as it came is left out of the losses by heat. Which sorts were searched depends on what lies near those molecules, such as a proton of the face's, so a difference between members may be their packings' doing. A lower path, or another reaction altogether, may exist. Plane-wave PAW DFT on slabs in the DFT code. Learned potentials proposed the structures, r²SCAN+rVV10 converged them, and any other method is a single point on those. Energies have no zero-point terms. The fastest of the searched reactions is taken for each member, by transition-state theory at 250 °C and 10 Pa, so its sort can change along the series. No rate can exceed the gas's collisions with a site. A star marks what is bound to the surface, and an amorphous face is one small patch, whose sites may not be typical. A product can fall back until its by-product leaves, or until a further step uses it up, which is assumed to take a second. An H atom that splits off an arriving molecule on a metal is assumed not to return. This method's transition states missed our check against measurements: r²SCAN+rVV10 put 18 of 19, mostly of small molecules on silicon and metals, lower against the gas than experiments do, and was off by 0.38 eV on average (76% of their mean size, or 3.7 decades in a rate at 250 °C), and rev-vdW-DF2 by 0.30 eV (59%). A second check judged r²SCAN+rVV10's mean errors by pass marks that we fixed beforehand. Its measurements are mostly of small molecules, and its desorptions mostly of weakly bound ones, near 200 K. The 55 free-energy barriers to desorption from metals were 22% off, mostly too high, which passes, but is no better than guessing one value for all (rev-vdW-DF2 was 30% off, mostly too low, and misses). Without Au and Ag r²SCAN+rVV10's error is 32%, which would miss. The 31 on bare oxides and graphite were 18% off, which passes (rev-vdW-DF2 was 29% off, and misses). The 20 prefactors of desorption were 1.5 decades off, mostly too high, which only just passes, but is no better than guessing one value for all. The 16 free-energy barriers to a first reaction on metals were 26% off, mostly too low, which misses (rev-vdW-DF2 was 26% off, mostly too low, and misses). The 14 free-energy barriers to a layer's decomposition on metals were 51% off, mostly too high, which misses, and is no better than guessing one value for all (rev-vdW-DF2 was 50% off, and misses). The worst was four times too high, in a perfect layer that left its fragments no free site, and 3 more layers gave no value. The 10 chances that a precursor reacts at a collision were 4.2 decades off, too high in 8, which misses, and is no better than guessing one value for all (rev-vdW-DF2 was 4.0 decades off, too high in 8, and misses). About half of those references are our estimates from the dose that saturates a face, whereas the calculation is for its best site. The 12 chances that H₂ or CH₄ reacts at a collision with a metal were 1.6 decades off, too high in 12, which passes (rev-vdW-DF2 was 1.0 decades off, too high in 10, and passes). The 43 full layers' densities were 27% off, which misses. On metals the outcome was right for 42 of 43 molecules that react on heating, and 18 of 27 that leave whole, which misses. Another 5 of its slowest cases hadn't ended. No rate was checked for a precursor of Mo, Ru or Hf, on a native oxide, or for any precursor on a layer. These are calculated steps on ideal slabs, and no forecast of whether or where a film grows, even where the methods agree. A rule that we built on such steps called 22 of 50 published cases of selective deposition rightly (44%), where always saying “no selectivity” gets 25."], "members": [{"member": "H₂ [hydrogen]", "note": "C₂H₅O* + H₂ → EtOH + H*.", "r²SCAN+rVV10": 1.06, "rev-vdW-DF2": 1.16, "optB88-vdW": 1.2, "HSE06-D3(BJ)": 1.13}, {"member": "H₂O [water]", "note": "C₂H₅O* + H₂O → EtOH + OH*.", "r²SCAN+rVV10": 0.54, "rev-vdW-DF2": 0.73, "optB88-vdW": 0.7, "HSE06-D3(BJ)": 0.7}], "agreement": {"margin": 0.03, "all methods": {"on_each_member's_sign": {"agree": 2, "disagree": 0}, "on_each_pair's_order": {"agree": 1, "disagree": 0}}, "rev-vdW-DF2 against r²SCAN+rVV10": {"on_each_member's_sign": {"agree": 2, "disagree": 0}, "on_each_pair's_order": {"agree": 1, "disagree": 0}, "mean_difference": 0.145, "mean_absolute_difference_as_percent_of_the_mean_size": 18.1, "mean_absolute_difference_in_changes_between_members_as_percent_of_their_mean_size": 17.3}, "optB88-vdW against r²SCAN+rVV10": {"on_each_member's_sign": {"agree": 2, "disagree": 0}, "on_each_pair's_order": {"agree": 1, "disagree": 0}, "mean_difference": 0.15, "mean_absolute_difference_as_percent_of_the_mean_size": 18.7, "mean_absolute_difference_in_changes_between_members_as_percent_of_their_mean_size": 3.8}, "HSE06-D3(BJ) against r²SCAN+rVV10": {"on_each_member's_sign": {"agree": 2, "disagree": 0}, "on_each_pair's_order": {"agree": 1, "disagree": 0}, "mean_difference": 0.115, "mean_absolute_difference_as_percent_of_the_mean_size": 14.4, "mean_absolute_difference_in_changes_between_members_as_percent_of_their_mean_size": 17.3}}}, {"quantity": "the fastest reaction's barrier from the bound molecule, in eV", "methods_and_checks": ["Each member is the first loss from one small, full layer, of a molecule from its better-held half (or of the nearest pairs, for a disulfide). A molecule's going back as it came is left out of the losses by heat. Which sorts were searched depends on what lies near those molecules, such as a proton of the face's, so a difference between members may be their packings' doing. A lower path, or another reaction altogether, may exist. Plane-wave PAW DFT on slabs in the DFT code. Learned potentials proposed the structures, r²SCAN+rVV10 converged them, and any other method is a single point on those. Energies have no zero-point terms. The fastest of the searched reactions is taken for each member, by transition-state theory at 250 °C and 10 Pa, so its sort can change along the series. No rate can exceed the gas's collisions with a site. A star marks what is bound to the surface, and an amorphous face is one small patch, whose sites may not be typical. A product can fall back until its by-product leaves, or until a further step uses it up, which is assumed to take a second. An H atom that splits off an arriving molecule on a metal is assumed not to return. This method's transition states missed our check against measurements: r²SCAN+rVV10 put 18 of 19, mostly of small molecules on silicon and metals, lower against the gas than experiments do, and was off by 0.38 eV on average (76% of their mean size, or 3.7 decades in a rate at 250 °C), and rev-vdW-DF2 by 0.30 eV (59%). A second check judged r²SCAN+rVV10's mean errors by pass marks that we fixed beforehand. Its measurements are mostly of small molecules, and its desorptions mostly of weakly bound ones, near 200 K. The 55 free-energy barriers to desorption from metals were 22% off, mostly too high, which passes, but is no better than guessing one value for all (rev-vdW-DF2 was 30% off, mostly too low, and misses). Without Au and Ag r²SCAN+rVV10's error is 32%, which would miss. The 31 on bare oxides and graphite were 18% off, which passes (rev-vdW-DF2 was 29% off, and misses). The 20 prefactors of desorption were 1.5 decades off, mostly too high, which only just passes, but is no better than guessing one value for all. The 16 free-energy barriers to a first reaction on metals were 26% off, mostly too low, which misses (rev-vdW-DF2 was 26% off, mostly too low, and misses). The 14 free-energy barriers to a layer's decomposition on metals were 51% off, mostly too high, which misses, and is no better than guessing one value for all (rev-vdW-DF2 was 50% off, and misses). The worst was four times too high, in a perfect layer that left its fragments no free site, and 3 more layers gave no value. The 10 chances that a precursor reacts at a collision were 4.2 decades off, too high in 8, which misses, and is no better than guessing one value for all (rev-vdW-DF2 was 4.0 decades off, too high in 8, and misses). About half of those references are our estimates from the dose that saturates a face, whereas the calculation is for its best site. The 12 chances that H₂ or CH₄ reacts at a collision with a metal were 1.6 decades off, too high in 12, which passes (rev-vdW-DF2 was 1.0 decades off, too high in 10, and passes). The 43 full layers' densities were 27% off, which misses. On metals the outcome was right for 42 of 43 molecules that react on heating, and 18 of 27 that leave whole, which misses. Another 5 of its slowest cases hadn't ended. No rate was checked for a precursor of Mo, Ru or Hf, on a native oxide, or for any precursor on a layer. These are calculated steps on ideal slabs, and no forecast of whether or where a film grows, even where the methods agree. A rule that we built on such steps called 22 of 50 published cases of selective deposition rightly (44%), where always saying “no selectivity” gets 25."], "members": [{"member": "H₂ [hydrogen]", "note": "C₂H₅O* + H₂ → EtOH + H*.", "r²SCAN+rVV10": 1.1, "rev-vdW-DF2": 1.2, "optB88-vdW": 1.26, "HSE06-D3(BJ)": 1.19}, {"member": "H₂O [water]", "note": "C₂H₅O* + H₂O → EtOH + OH*.", "r²SCAN+rVV10": 0.74, "rev-vdW-DF2": 0.82, "optB88-vdW": 0.84, "HSE06-D3(BJ)": 0.81}], "agreement": {"margin": 0.03, "all methods": {"on_each_member's_sign": {"agree": 2, "disagree": 0}, "on_each_pair's_order": {"agree": 1, "disagree": 0}}, "rev-vdW-DF2 against r²SCAN+rVV10": {"on_each_member's_sign": {"agree": 2, "disagree": 0}, "on_each_pair's_order": {"agree": 1, "disagree": 0}, "mean_difference": 0.09, "mean_absolute_difference_as_percent_of_the_mean_size": 9.8, "mean_absolute_difference_in_changes_between_members_as_percent_of_their_mean_size": 5.6}, "optB88-vdW against r²SCAN+rVV10": {"on_each_member's_sign": {"agree": 2, "disagree": 0}, "on_each_pair's_order": {"agree": 1, "disagree": 0}, "mean_difference": 0.13, "mean_absolute_difference_as_percent_of_the_mean_size": 14.1, "mean_absolute_difference_in_changes_between_members_as_percent_of_their_mean_size": 16.7}, "HSE06-D3(BJ) against r²SCAN+rVV10": {"on_each_member's_sign": {"agree": 2, "disagree": 0}, "on_each_pair's_order": {"agree": 1, "disagree": 0}, "mean_difference": 0.08, "mean_absolute_difference_as_percent_of_the_mean_size": 8.7, "mean_absolute_difference_in_changes_between_members_as_percent_of_their_mean_size": 5.6}}}, {"quantity": "the fastest reaction's effective free-energy barrier G at 250 °C and 10 Pa, in eV, such that its rate for a site is (kT/h) exp(−G/kT)", "methods_and_checks": ["Each member is the first loss from one small, full layer, of a molecule from its better-held half (or of the nearest pairs, for a disulfide). A molecule's going back as it came is left out of the losses by heat. Which sorts were searched depends on what lies near those molecules, such as a proton of the face's, so a difference between members may be their packings' doing. A lower path, or another reaction altogether, may exist. Plane-wave PAW DFT on slabs in the DFT code. Learned potentials proposed the structures, r²SCAN+rVV10 converged them, and any other method is a single point on those. Energies have no zero-point terms. The fastest of the searched reactions is taken for each member, by transition-state theory at 250 °C and 10 Pa, so its sort can change along the series. No rate can exceed the gas's collisions with a site. A star marks what is bound to the surface, and an amorphous face is one small patch, whose sites may not be typical. A product can fall back until its by-product leaves, or until a further step uses it up, which is assumed to take a second. An H atom that splits off an arriving molecule on a metal is assumed not to return. This method's transition states missed our check against measurements: r²SCAN+rVV10 put 18 of 19, mostly of small molecules on silicon and metals, lower against the gas than experiments do, and was off by 0.38 eV on average (76% of their mean size, or 3.7 decades in a rate at 250 °C), and rev-vdW-DF2 by 0.30 eV (59%). A second check judged r²SCAN+rVV10's mean errors by pass marks that we fixed beforehand. Its measurements are mostly of small molecules, and its desorptions mostly of weakly bound ones, near 200 K. The 55 free-energy barriers to desorption from metals were 22% off, mostly too high, which passes, but is no better than guessing one value for all (rev-vdW-DF2 was 30% off, mostly too low, and misses). Without Au and Ag r²SCAN+rVV10's error is 32%, which would miss. The 31 on bare oxides and graphite were 18% off, which passes (rev-vdW-DF2 was 29% off, and misses). The 20 prefactors of desorption were 1.5 decades off, mostly too high, which only just passes, but is no better than guessing one value for all. The 16 free-energy barriers to a first reaction on metals were 26% off, mostly too low, which misses (rev-vdW-DF2 was 26% off, mostly too low, and misses). The 14 free-energy barriers to a layer's decomposition on metals were 51% off, mostly too high, which misses, and is no better than guessing one value for all (rev-vdW-DF2 was 50% off, and misses). The worst was four times too high, in a perfect layer that left its fragments no free site, and 3 more layers gave no value. The 10 chances that a precursor reacts at a collision were 4.2 decades off, too high in 8, which misses, and is no better than guessing one value for all (rev-vdW-DF2 was 4.0 decades off, too high in 8, and misses). About half of those references are our estimates from the dose that saturates a face, whereas the calculation is for its best site. The 12 chances that H₂ or CH₄ reacts at a collision with a metal were 1.6 decades off, too high in 12, which passes (rev-vdW-DF2 was 1.0 decades off, too high in 10, and passes). The 43 full layers' densities were 27% off, which misses. On metals the outcome was right for 42 of 43 molecules that react on heating, and 18 of 27 that leave whole, which misses. Another 5 of its slowest cases hadn't ended. No rate was checked for a precursor of Mo, Ru or Hf, on a native oxide, or for any precursor on a layer. These are calculated steps on ideal slabs, and no forecast of whether or where a film grows, even where the methods agree. A rule that we built on such steps called 22 of 50 published cases of selective deposition rightly (44%), where always saying “no selectivity” gets 25."], "members": [{"member": "H₂ [hydrogen]", "note": "C₂H₅O* + H₂ → EtOH + H*. In r²SCAN+rVV10 that rate is 10^-8.0 s⁻¹.", "r²SCAN+rVV10": 2.18, "rev-vdW-DF2": 2.28, "optB88-vdW": 2.32, "HSE06-D3(BJ)": 2.25}, {"member": "H₂O [water]", "note": "C₂H₅O* + H₂O → EtOH + OH*. In r²SCAN+rVV10 that rate is 10^-4.5 s⁻¹.", "r²SCAN+rVV10": 1.82, "rev-vdW-DF2": 2.01, "optB88-vdW": 1.98, "HSE06-D3(BJ)": 1.98}], "agreement": {"margin": 0.05, "all methods": {"on_each_member's_sign": {"agree": 2, "disagree": 0}, "on_each_pair's_order": {"agree": 1, "disagree": 0}}, "rev-vdW-DF2 against r²SCAN+rVV10": {"on_each_member's_sign": {"agree": 2, "disagree": 0}, "on_each_pair's_order": {"agree": 1, "disagree": 0}, "mean_difference": 0.145, "mean_absolute_difference_as_percent_of_the_mean_size": 7.2, "mean_absolute_difference_in_changes_between_members_as_percent_of_their_mean_size": 25.0}, "optB88-vdW against r²SCAN+rVV10": {"on_each_member's_sign": {"agree": 2, "disagree": 0}, "on_each_pair's_order": {"agree": 1, "disagree": 0}, "mean_difference": 0.15, "mean_absolute_difference_as_percent_of_the_mean_size": 7.5, "mean_absolute_difference_in_changes_between_members_as_percent_of_their_mean_size": 5.6}, "HSE06-D3(BJ) against r²SCAN+rVV10": {"on_each_member's_sign": {"agree": 2, "disagree": 0}, "on_each_pair's_order": {"agree": 1, "disagree": 0}, "mean_difference": 0.115, "mean_absolute_difference_as_percent_of_the_mean_size": 5.7, "mean_absolute_difference_in_changes_between_members_as_percent_of_their_mean_size": 25.0}}}]}